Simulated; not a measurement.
{"formula": "In2Te2Se", "space_group": "I4_1md", "property": "second-order optical susceptibility", "method": {"name": "r²SCAN perturbation theory to third order, for the electrons at low frequency with the ions held, on the structure from r²SCAN+rVV10", "program": "The DFT code, with our own scripts for the figures over directions", "known_error": "In our tests on CdTe, ZnGeP₂, GaAs and ZnO, whose gaps in r²SCAN are under 1.5 eV, the largest entries were 1.2, 1.2, 1.35 and 3.2 times those measured with infrared light (ZnO's by Zu et al., arXiv:2304.14532), and a smaller entry was far rougher."}, "notes": ["The response has local fields but no excitons, and keeps r²SCAN's own gap, which is about 1.5 eV on its k-mesh, though a mesh can miss the band edges.", "d is half of χ⁽²⁾, in Voigt's notation with x, y and z along a, b and c. Symmetry, and Kleinman's at low frequency, gives the entries that aren't listed, and all change sign in the inverted crystal.", "A powder's d is Kurtz and Perry's root mean square over orientations, which ignores phase matching. The largest d is a size, without its sign.", "The values leave out spin–orbit coupling.", "The remaining notes are on the crystal's structure and ground state.", "The gap in r²SCAN+rVV10 is typically 20 to 30% too narrow, by our tests.", "With spin–orbit coupling a gap in r²SCAN+rVV10 is usually too narrow, so it needn't be nearer the real one than the gap without."], "caution": "The crystal's structure or ground state is in some doubt; see the notes after the results.", "values": {"powder_d_pm_per_V": 10.9, "largest_d_with_pump_and_harmonic_polarised_alike_pm_per_V": 15.6, "light_polarised_for_that_d": "along c", "d_pm_per_V": {"d33": 15.6, "d31": -11.1}, "refractive_indices_for_light_polarised": {"across c": 2.484, "along c": 2.388}, "miller_ratio_pm_per_V": 0.087}, "structure": {"cell": {"a": 7.917, "c": 12.769}, "sites": [["In", "8b", 0, 0.2413, 0], ["Te", "8b", 0, 0.2371, 0.2191], ["Se", "4a", 0, 0, 0.6315]], "relaxed_in": "r²SCAN+rVV10", "starting_structure": "a calculated one from the Alexandria database"}, "ground_state": {"method": "r²SCAN+rVV10", "program": "dft", "energy_above_hull_meV_per_atom": 83, "magnetic_order": "none"}, "notes_on_the_results": {"notes": ["Miller's ratio is the powder's d over the cube of the mean linear susceptibility. The run bounds its own numerical error at 0.01 pm/V in an entry of d.", "The remaining notes are on the crystal's structure and ground state.", "In a separate calculation of its elastic constants at 0 K, a strain lowered the structure's energy, so it came out mechanically unstable. These values are for it undistorted."]}, "run_times": {"this_property": ["r²SCAN DFPT Raman tensors and χ⁽²⁾ with their ground state (10 atoms, 3×3×3 k-mesh, 8×8×8 k-mesh for the density and further k-points of its own for the field's response): 7.8 min on 16 vCPUs (Intel Xeon)."]}}